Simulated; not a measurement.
{"material": "amorphous Dy₀.₆Hf₀.₄O₁.₇ on GaN", "family": "amorphous insulators on GaN and silicon carbide", "design": {"channel": "GaN", "host": "Dy", "guest": "Hf", "share": 0.4, "nitrogen": 0}, "what": "one periodic stack of amorphous Dy₀.₆Hf₀.₄O₁.₇ and GaN(0001), with two interfaces", "formula": "Dy24Ga120Hf16H18N120O77", "method": "Quenched from the melt with the learned potential PET-MAD, and partly relaxed in r²SCAN (our DFT code) with the channel's inner planes held. The barriers use this stack's line-up, HSE06 edges for the channel, and dielectric-dependent PBE0 edges for the vibrating glass. The channel is two mirrored halves, whose backs are capped with hydrogen and face each other across a gap.", "check_against_measurements": {"summary": "Barriers for holes were compared with 18 photoemission values from three groups, mostly of simple oxides on GaN. A change of insulator within one group's values was 0.63 eV off, against 1.03 eV for predicting no change, but among the metal oxides alone it was hardly better than predicting no change. Barriers for electrons failed the same check (1.6 eV off, no better than no change), and oxynitrides, the interface's own dipole and the other properties are unchecked.", "properties": {"barrier for holes": {"bar": "missed, with an error in a change of 0.63 eV, where 0.5 was allowed and predicting no change gives 1.03", "least_change_taken_as_resolved": "0.65 eV"}}, "failed": {"barrier for electrons": "an error in a change of 1.63 eV, against a bar of 0.50 and 1.60 for predicting no change"}}, "known_limit": "Against 12 measured cases on GaN and SiC, ten of this method's conduction edges were within about 0.8 eV, as often high as low. MgO's was about 3 eV too low, and that of an oxide of Al and Ti 1.5 eV too high. So a change in the barrier for electrons between insulators was no better than predicting none. Where our DFT code holds a lanthanide's 4f shell in the core, it uses pslibrary's PAW files with an added f projector. That projector was set by agreement with VASP, so a repeat in VASP isn't wholly independent.", "caveats": ["The learned potential treated Dy as Y. DFT has Dy with its 4f shell in the core, so the edges leave out any 4f levels.", "By our own rule, a cell is partly crystallised if its cations' strongest Bragg peak is over half a perfect crystal's. Glassy ones have 0.15 to 0.4 of it, and some lie between.", "The hybrid's gaps of these glasses can miss those of real films by about 2 eV either way. Silica's is 9.9 eV against a measured 8.9 (Afanas'ev and Stesmans, 2000), and MgO's barriers on GaN are 2.3 eV for holes and 0.1 for electrons, against a measured 1.2 and 2.8 (Supardan and colleagues, 2019)."], "quench_ps": 13.8, "partly_crystallised": false, "strongest_bragg_peak_of_the_cations": 0.345, "barriers_ev": {"electrons": 1.101, "holes": 1.806}, "r2scan_gap_at_one_k_point_ev": 2.376, "largest_force_left_ev_angstrom": 0.047, "structure_from_learned_potential": {"lattice_angstrom": [[9.567, 5.524, 0.0], [-9.567, 5.524, 0.0], [0.0, 0.0, 46.311]], "sites_fractional": [["Ga", 0.0054, 0.5025, 0.605], ["Ga", 0.1673, 0.8341, 0.6073], ["Ga", 0.9998, 0.9998, 0.6061], ["Ga", 0.1617, 0.3265, 0.605], ["Ga", 0.3354, 0.6697, 0.6064], ["Ga", 0.3331, 0.168, 0.605], ["Ga", 0.4997, 0.501, 0.6077], ["Ga", 0.6686, 0.8341, 0.6068], ["Ga", 0.5065, 0.0096, 0.6071], ["Ga", 0.6644, 0.3381, 0.6043], ["Ga", 0.8352, 0.6678, 0.6075], ["Ga", 0.8372, 0.1727, 0.6027], ["N", 0.1713, 0.6719, 0.5917], ["N", 0.3359, 0.0012, 0.5931], ["N", 0.1656, 0.1635, 0.5912], ["N", 0.3321, 0.4988, 0.5934], ["N", 0.5028, 0.8385, 0.5931], ["N", 0.4976, 0.3362, 0.5914], ["N", 0.6667, 0.6661, 0.5929], ["N", 0.8336, 0.0011, 0.5922], ["N", 0.6689, 0.1726, 0.5912], ["N", 0.8359, 0.5019, 0.5925], ["N", 0.0002, 0.834, 0.5925], ["N", 0.0035, 0.3374, 0.59], ["Ga", 0.1678, 0.6679, 0.5499], ["Ga", 0.3336, 0.9996, 0.5504], ["Ga", 0.1663, 0.166, 0.5495], ["Ga", 0.3335, 0.4999, 0.5505], ["Ga", 0.5005, 0.8343, 0.5505], ["Ga", 0.4994, 0.3341, 0.5496], ["Ga", 0.6667, 0.6662, 0.5505], ["Ga", 0.8333, 0.9993, 0.5499], ["Ga", 0.6662, 0.167, 0.5494], ["Ga", 0.834, 0.5007, 0.5501], ["Ga", 0.0001, 0.8332, 0.5504], ["Ga", 0.001, 0.3345, 0.5488], ["N", 0.0, 0.5, 0.5359], ["N", 0.1667, 0.8333, 0.5359], ["N", 0.0, 0.0, 0.5359], ["N", 0.1667, 0.3333, 0.5359], ["N", 0.3333, 0.6667, 0.5359], ["N", 0.3333, 0.1667, 0.5359], ["N", 0.5, 0.5, 0.5359], ["N", 0.6667, 0.8333, 0.5359], ["N", 0.5, 0.0, 0.5359], ["N", 0.6667, 0.3333, 0.5359], ["N", 0.8333, 0.6667, 0.5359], ["N", 0.8333, 0.1667, 0.5359], ["Ga", 0.0, 0.5, 0.4937], ["Ga", 0.1667, 0.8333, 0.4937], ["Ga", 0.0, 0.0, 0.4937], ["Ga", 0.1667, 0.3333, 0.4937], ["Ga", 0.3333, 0.6667, 0.4937], ["Ga", 0.3333, 0.1667, 0.4937], ["Ga", 0.5, 0.5, 0.4937], ["Ga", 0.6667, 0.8333, 0.4937], ["Ga", 0.5, 0.0, 0.4937], ["Ga", 0.6667, 0.3333, 0.4937], ["Ga", 0.8333, 0.6667, 0.4937], ["Ga", 0.8333, 0.1667, 0.4937], ["N", 0.1667, 0.6667, 0.4799], ["N", 0.3333, 1.0, 0.4799], ["N", 0.1667, 0.1667, 0.4799], ["N", 0.3333, 0.5, 0.4799], ["N", 0.5, 0.8333, 0.4799], ["N", 0.5, 0.3333, 0.4799], ["N", 0.6667, 0.6667, 0.4799], ["N", 0.8333, 1.0, 0.4799], ["N", 0.6667, 0.1667, 0.4799], ["N", 0.8333, 0.5, 0.4799], ["N", 0.0, 0.8333, 0.4799], ["N", 1.0, 0.3333, 0.4799], ["Ga", 0.1667, 0.6667, 0.4376], ["Ga", 0.3333, 1.0, 0.4376], ["Ga", 0.1667, 0.1667, 0.4376], ["Ga", 0.3333, 0.5, 0.4376], ["Ga", 0.5, 0.8333, 0.4376], ["Ga", 0.5, 0.3333, 0.4376], ["Ga", 0.6667, 0.6667, 0.4376], ["Ga", 0.8333, 1.0, 0.4376], ["Ga", 0.6667, 0.1667, 0.4376], ["Ga", 0.8333, 0.5, 0.4376], ["Ga", 0.0, 0.8333, 0.4376], ["Ga", 1.0, 0.3333, 0.4376], ["N", 0.0, 0.5, 0.4238], ["N", 0.1667, 0.8333, 0.4238], ["N", 0.0, 0.0, 0.4238], ["N", 0.1667, 0.3333, 0.4238], ["N", 0.3333, 0.6667, 0.4238], ["N", 0.3333, 0.1667, 0.4238], ["N", 0.5, 0.5, 0.4238], ["N", 0.6667, 0.8333, 0.4238], ["N", 0.5, 0.0, 0.4238], ["N", 0.6667, 0.3333, 0.4238], ["N", 0.8333, 0.6667, 0.4238], ["N", 0.8333, 0.1667, 0.4238], ["Ga", 0.0, 0.5, 0.3815], ["Ga", 0.1667, 0.8333, 0.3815], ["Ga", 0.0, 0.0, 0.3815], ["Ga", 0.1667, 0.3333, 0.3815], ["Ga", 0.3333, 0.6667, 0.3815], ["Ga", 0.3333, 0.1667, 0.3815], ["Ga", 0.5, 0.5, 0.3815], ["Ga", 0.6667, 0.8333, 0.3815], ["Ga", 0.5, 0.0, 0.3815], ["Ga", 0.6667, 0.3333, 0.3815], ["Ga", 0.8333, 0.6667, 0.3815], ["Ga", 0.8333, 0.1667, 0.3815], ["N", 0.1667, 0.6667, 0.3677], ["N", 0.3333, 1.0, 0.3677], ["N", 0.1667, 0.1667, 0.3677], ["N", 0.3333, 0.5, 0.3677], ["N", 0.5, 0.8333, 0.3677], ["N", 0.5, 0.3333, 0.3677], ["N", 0.6667, 0.6667, 0.3677], ["N", 0.8333, 1.0, 0.3677], ["N", 0.6667, 0.1667, 0.3677], ["N", 0.8333, 0.5, 0.3677], ["N", 0.0, 0.8333, 0.3677], ["N", 1.0, 0.3333, 0.3677], ["H", 0.3333, 1.0, 0.3457], ["H", 0.1667, 0.1667, 0.3457], ["H", 0.3333, 0.5, 0.3457], ["H", 0.5, 0.8333, 0.3457], ["H", 0.6667, 0.6667, 0.3457], ["H", 0.6667, 0.1667, 0.3457], ["H", 0.8333, 0.5, 0.3457], ["H", 0.0, 0.8333, 0.3457], ["H", 1.0, 0.3333, 0.3457], ["Ga", 0.0008, 0.4972, 0.9988], ["Ga", 0.1669, 0.8308, 0.0012], ["Ga", 0.9994, 0.9941, 0.9998], ["Ga", 0.1588, 0.3226, 0.0015], ["Ga", 0.3314, 0.6666, 0.0008], ["Ga", 0.3324, 0.1643, 0.0], ["Ga", 0.4947, 0.4981, 0.9998], ["Ga", 0.6642, 0.831, 0.9966], ["Ga", 0.5053, 0.0059, 0.9984], ["Ga", 0.6703, 0.3327, 0.9992], ["Ga", 0.829, 0.664, 0.0012], ["Ga", 0.8323, 0.1609, 0.0003], ["N", 0.1648, 0.6636, 0.0144], ["N", 0.3355, 0.9986, 0.0134], ["N", 0.1648, 0.1605, 0.0145], ["N", 0.3266, 0.4951, 0.0137], ["N", 0.5007, 0.835, 0.0127], ["N", 0.5016, 0.333, 0.013], ["N", 0.6619, 0.6649, 0.013], ["N", 0.8314, 0.9935, 0.0131], ["N", 0.6696, 0.1678, 0.0139], ["N", 0.834, 0.4989, 0.0135], ["N", 0.9981, 0.8295, 0.0143], ["N", 0.9962, 0.3301, 0.0139], ["Ga", 0.1662, 0.666, 0.0562], ["Ga", 0.3343, 0.9999, 0.0557], ["Ga", 0.1665, 0.1655, 0.0563], ["Ga", 0.3326, 0.4995, 0.056], ["Ga", 0.501, 0.8343, 0.0552], ["Ga", 0.5007, 0.3335, 0.0555], ["Ga", 0.6659, 0.6671, 0.0556], ["Ga", 0.8327, 0.9985, 0.0555], ["Ga", 0.6669, 0.1668, 0.0559], ["Ga", 0.8336, 0.4996, 0.0557], ["Ga", 0.9999, 0.8332, 0.0562], ["Ga", 0.9992, 0.3333, 0.056], ["N", 0.0, 0.5, 0.0699], ["N", 0.1667, 0.8333, 0.0699], ["N", 0.0, 0.0, 0.0699], ["N", 0.1667, 0.3333, 0.0699], ["N", 0.3333, 0.6667, 0.0699], ["N", 0.3333, 0.1667, 0.0699], ["N", 0.5, 0.5, 0.0699], ["N", 0.6667, 0.8333, 0.0699], ["N", 0.5, 0.0, 0.0699], ["N", 0.6667, 0.3333, 0.0699], ["N", 0.8333, 0.6667, 0.0699], ["N", 0.8333, 0.1667, 0.0699], ["Ga", 0.0, 0.5, 0.1122], ["Ga", 0.1667, 0.8333, 0.1122], ["Ga", 0.0, 0.0, 0.1122], ["Ga", 0.1667, 0.3333, 0.1122], ["Ga", 0.3333, 0.6667, 0.1122], ["Ga", 0.3333, 0.1667, 0.1122], ["Ga", 0.5, 0.5, 0.1122], ["Ga", 0.6667, 0.8333, 0.1122], ["Ga", 0.5, 0.0, 0.1122], ["Ga", 0.6667, 0.3333, 0.1122], ["Ga", 0.8333, 0.6667, 0.1122], ["Ga", 0.8333, 0.1667, 0.1122], ["N", 0.1667, 0.6667, 0.126], ["N", 0.3333, 1.0, 0.126], ["N", 0.1667, 0.1667, 0.126], ["N", 0.3333, 0.5, 0.126], ["N", 0.5, 0.8333, 0.126], ["N", 0.5, 0.3333, 0.126], ["N", 0.6667, 0.6667, 0.126], ["N", 0.8333, 1.0, 0.126], ["N", 0.6667, 0.1667, 0.126], ["N", 0.8333, 0.5, 0.126], ["N", 0.0, 0.8333, 0.126], ["N", 1.0, 0.3333, 0.126], ["Ga", 0.1667, 0.6667, 0.1682], ["Ga", 0.3333, 1.0, 0.1682], ["Ga", 0.1667, 0.1667, 0.1682], ["Ga", 0.3333, 0.5, 0.1682], ["Ga", 0.5, 0.8333, 0.1682], ["Ga", 0.5, 0.3333, 0.1682], ["Ga", 0.6667, 0.6667, 0.1682], ["Ga", 0.8333, 1.0, 0.1682], ["Ga", 0.6667, 0.1667, 0.1682], ["Ga", 0.8333, 0.5, 0.1682], ["Ga", 0.0, 0.8333, 0.1682], ["Ga", 1.0, 0.3333, 0.1682], ["N", 0.0, 0.5, 0.1821], ["N", 0.1667, 0.8333, 0.1821], ["N", 0.0, 0.0, 0.1821], ["N", 0.1667, 0.3333, 0.1821], ["N", 0.3333, 0.6667, 0.1821], ["N", 0.3333, 0.1667, 0.1821], ["N", 0.5, 0.5, 0.1821], ["N", 0.6667, 0.8333, 0.1821], ["N", 0.5, 0.0, 0.1821], ["N", 0.6667, 0.3333, 0.1821], ["N", 0.8333, 0.6667, 0.1821], ["N", 0.8333, 0.1667, 0.1821], ["Ga", 0.0, 0.5, 0.2243], ["Ga", 0.1667, 0.8333, 0.2243], ["Ga", 0.0, 0.0, 0.2243], ["Ga", 0.1667, 0.3333, 0.2243], ["Ga", 0.3333, 0.6667, 0.2243], ["Ga", 0.3333, 0.1667, 0.2243], ["Ga", 0.5, 0.5, 0.2243], ["Ga", 0.6667, 0.8333, 0.2243], ["Ga", 0.5, 0.0, 0.2243], ["Ga", 0.6667, 0.3333, 0.2243], ["Ga", 0.8333, 0.6667, 0.2243], ["Ga", 0.8333, 0.1667, 0.2243], ["N", 0.1667, 0.6667, 0.2381], ["N", 0.3333, 1.0, 0.2381], ["N", 0.1667, 0.1667, 0.2381], ["N", 0.3333, 0.5, 0.2381], ["N", 0.5, 0.8333, 0.2381], ["N", 0.5, 0.3333, 0.2381], ["N", 0.6667, 0.6667, 0.2381], ["N", 0.8333, 1.0, 0.2381], ["N", 0.6667, 0.1667, 0.2381], ["N", 0.8333, 0.5, 0.2381], ["N", 0.0, 0.8333, 0.2381], ["N", 1.0, 0.3333, 0.2381], ["H", 0.3333, 1.0, 0.2602], ["H", 0.1667, 0.1667, 0.2602], ["H", 0.3333, 0.5, 0.2602], ["H", 0.5, 0.8333, 0.2602], ["H", 0.6667, 0.6667, 0.2602], ["H", 0.6667, 0.1667, 0.2602], ["H", 0.8333, 0.5, 0.2602], ["H", 0.0, 0.8333, 0.2602], ["H", 1.0, 0.3333, 0.2602], ["Hf", 0.2295, 0.7071, 0.8303], ["O", 0.6496, 0.5139, 0.9113], ["O", 0.6757, 0.3279, 0.9587], ["O", 0.6632, 0.8226, 0.6467], ["Dy", 0.8723, 0.9952, 0.8032], ["Dy", 0.6661, 0.974, 0.7305], ["O", 0.5598, 0.4195, 0.8473], ["O", 0.5414, 0.0299, 0.9588], ["Hf", 0.0759, 0.1816, 0.7369], ["O", 0.5041, 0.4893, 0.6486], ["O", 0.6091, 0.0298, 0.897], ["O", 0.1063, 0.5469, 0.8033], ["O", 0.8509, 0.4118, 0.6879], ["O", 0.1454, 0.8516, 0.7086], ["Dy", 0.8386, 0.2796, 0.8351], ["O", 0.227, 0.3558, 0.758], ["O", 0.3309, 0.1708, 0.7027], ["O", 0.5185, 0.5862, 0.7807], ["O", 0.2297, 0.2613, 0.8374], ["Dy", 0.0306, 0.1527, 0.8672], ["O", 0.454, 0.1982, 0.8972], ["O", 0.3504, 0.6701, 0.6466], ["O", 0.1014, 0.7466, 0.7618], ["O", 0.3148, 0.9036, 0.9098], ["O", 0.6868, 0.9474, 0.7756], ["O", 0.9517, 0.2366, 0.7962], ["O", 0.8306, 0.6753, 0.7774], ["Dy", 0.5087, 0.8512, 0.6694], ["O", 0.586, 0.2478, 0.6972], ["Dy", 0.7426, 0.451, 0.7213], ["Hf", 0.4329, 0.0028, 0.8787], ["O", 0.6521, 0.8206, 0.9566], ["O", 0.4357, 0.9322, 0.7168], ["O", 0.1435, 0.1481, 0.9058], ["Hf", 0.7333, 0.4996, 0.8757], ["O", 0.7853, 0.3416, 0.8747], ["O", 0.9115, 0.4725, 0.7514], ["Dy", 0.728, 0.2013, 0.9307], ["O", 0.0074, 0.022, 0.7053], ["O", 0.3503, 0.0796, 0.847], ["O", 0.5454, 0.0389, 0.6469], ["O", 0.4654, 0.4837, 0.9601], ["O", 0.7539, 0.0767, 0.6887], ["Hf", 0.9632, 0.1403, 0.6704], ["Dy", 0.1824, 0.484, 0.6683], ["Dy", 0.0002, 0.6502, 0.6738], ["O", 0.8393, 0.1453, 0.9601], ["O", 0.0398, 0.5191, 0.6438], ["Dy", 0.168, 0.0044, 0.6738], ["O", 0.2255, 0.5599, 0.9021], ["O", 0.5806, 0.7632, 0.7071], ["O", 0.9631, 0.2796, 0.9092], ["O", 0.83, 0.6654, 0.9606], ["O", 0.9139, 0.5545, 0.9036], ["O", 0.5395, 0.7249, 0.9003], ["Dy", 0.9935, 0.7903, 0.8617], ["O", 0.7715, 0.7074, 0.8724], ["Hf", 0.4751, 0.3164, 0.6713], ["Hf", 0.8369, 0.2814, 0.7655], ["Dy", 0.1816, 0.3906, 0.806], ["O", 0.1288, 0.2943, 0.6441], ["Hf", 0.3784, 0.601, 0.8753], ["O", 0.3676, 0.4242, 0.8895], ["O", 0.1547, 0.835, 0.647], ["O", 0.6339, 0.3245, 0.6444], ["O", 0.818, 0.0797, 0.8439], ["O", 0.3416, 0.0837, 0.7633], ["O", 0.0959, 0.7821, 0.818], ["O", 0.1524, 0.8229, 0.9613], ["O", 0.8498, 0.5851, 0.8344], ["Dy", 0.6885, 0.8958, 0.8696], ["Dy", 0.4295, 0.5456, 0.7396], ["O", 0.8562, 0.2033, 0.6423], ["Hf", 0.4442, 0.1122, 0.7283], ["Dy", 0.9793, 0.8308, 0.7394], ["Dy", 0.68, 0.6698, 0.6756], ["O", 0.8373, 0.6625, 0.6471], ["O", 0.7922, 0.3713, 0.7991], ["Dy", 0.6727, 0.6071, 0.8137], ["O", 0.3704, 0.7006, 0.7534], ["O", 0.3397, 0.5897, 0.8312], ["Dy", 0.2512, 0.991, 0.8036], ["O", 0.0961, 0.2903, 0.6985], ["O", 0.0483, 0.3677, 0.8527], ["Hf", 0.9855, 0.1311, 0.9355], ["O", 0.0026, 0.9736, 0.8394], ["O", 0.3625, 0.8695, 0.805], ["O", 0.1117, 0.6557, 0.865], ["O", 0.4187, 0.82, 0.8605], ["Hf", 0.0201, 0.4638, 0.888], ["O", 0.673, 0.7983, 0.8245], ["O", 0.5459, 0.4698, 0.7061], ["Hf", 0.243, 0.7578, 0.7328], ["Dy", 0.4774, 0.8434, 0.9357], ["Hf", 0.9513, 0.5967, 0.7924], ["Dy", 0.7542, 0.7499, 0.9242], ["Hf", 0.7208, 0.228, 0.6679], ["O", 0.6472, 0.1859, 0.7465], ["Dy", 0.2843, 0.4738, 0.94], ["O", 0.0027, 0.818, 0.9115], ["O", 0.1759, 0.6205, 0.7022], ["O", 0.0072, 0.9928, 0.9594], ["Hf", 0.3808, 0.2758, 0.8643], ["O", 0.3309, 0.665, 0.9608], ["O", 0.3336, 0.1626, 0.9605], ["Dy", 0.196, 0.9991, 0.9312], ["O", 0.9987, 0.0095, 0.6466], ["O", 0.8443, 0.6677, 0.7072], ["O", 0.005, 0.5094, 0.959], ["O", 0.3288, 0.1733, 0.6451], ["Dy", 0.5009, 0.7783, 0.7946], ["O", 0.8517, 0.9827, 0.9036], ["O", 0.8913, 0.163, 0.7406], ["Dy", 0.5081, 0.3375, 0.9379], ["O", 0.027, 0.0198, 0.767], ["O", 0.1327, 0.2943, 0.9613], ["Hf", 0.9874, 0.6643, 0.9413]]}, "structure_after_r2scan": {"lattice_angstrom": [[9.567, 5.524, 0.0], [-9.567, 5.524, 0.0], [0.0, 0.0, 46.311]], "sites_fractional": [["Ga", 0.0038, 0.5026, 0.605], ["Ga", 0.1658, 0.834, 0.6075], ["Ga", 0.998, 0.9996, 0.6062], ["Ga", 0.1606, 0.3262, 0.6053], ["Ga", 0.334, 0.6691, 0.6065], ["Ga", 0.3315, 0.1673, 0.605], ["Ga", 0.4981, 0.5005, 0.6076], ["Ga", 0.667, 0.8339, 0.607], ["Ga", 0.5051, 0.0092, 0.6072], ["Ga", 0.6629, 0.3376, 0.6044], ["Ga", 0.8334, 0.6676, 0.6076], ["Ga", 0.8359, 0.1732, 0.6028], ["N", 0.1699, 0.6716, 0.5919], ["N", 0.3346, 0.0009, 0.5931], ["N", 0.1642, 0.1634, 0.5914], ["N", 0.3307, 0.4985, 0.5935], ["N", 0.5014, 0.8382, 0.5932], ["N", 0.4962, 0.3357, 0.5915], ["N", 0.6653, 0.6661, 0.593], ["N", 0.8322, 0.0015, 0.5924], ["N", 0.6676, 0.1724, 0.5913], ["N", 0.8343, 0.5018, 0.5926], ["N", 0.9988, 0.834, 0.5926], ["N", 0.0026, 0.3374, 0.5903], ["Ga", 0.1676, 0.668, 0.55], ["Ga", 0.3334, 0.9995, 0.5505], ["Ga", 0.1661, 0.1661, 0.5496], ["Ga", 0.3332, 0.4998, 0.5506], ["Ga", 0.5003, 0.8343, 0.5506], ["Ga", 0.4992, 0.334, 0.5496], ["Ga", 0.6666, 0.6663, 0.5506], ["Ga", 0.8331, 0.9994, 0.5499], ["Ga", 0.6661, 0.167, 0.5494], ["Ga", 0.8338, 0.5008, 0.5501], ["Ga", 0.9999, 0.8332, 0.5504], ["Ga", 0.001, 0.3346, 0.549], ["N", 0.0, 0.5, 0.5359], ["N", 0.1667, 0.8333, 0.5359], ["N", 0.0, 0.0, 0.5359], ["N", 0.1667, 0.3333, 0.5359], ["N", 0.3333, 0.6667, 0.5359], ["N", 0.3333, 0.1667, 0.5359], ["N", 0.5, 0.5, 0.5359], ["N", 0.6667, 0.8333, 0.5359], ["N", 0.5, 0.0, 0.5359], ["N", 0.6667, 0.3333, 0.5359], ["N", 0.8333, 0.6667, 0.5359], ["N", 0.8333, 0.1667, 0.5359], ["Ga", 0.0, 0.5, 0.4937], ["Ga", 0.1667, 0.8333, 0.4937], ["Ga", 0.0, 0.0, 0.4937], ["Ga", 0.1667, 0.3333, 0.4937], ["Ga", 0.3333, 0.6667, 0.4937], ["Ga", 0.3333, 0.1667, 0.4937], ["Ga", 0.5, 0.5, 0.4937], ["Ga", 0.6667, 0.8333, 0.4937], ["Ga", 0.5, 0.0, 0.4937], ["Ga", 0.6667, 0.3333, 0.4937], ["Ga", 0.8333, 0.6667, 0.4937], ["Ga", 0.8333, 0.1667, 0.4937], ["N", 0.1667, 0.6667, 0.4799], ["N", 0.3333, 1.0, 0.4799], ["N", 0.1667, 0.1667, 0.4799], ["N", 0.3333, 0.5, 0.4799], ["N", 0.5, 0.8333, 0.4799], ["N", 0.5, 0.3333, 0.4799], ["N", 0.6667, 0.6667, 0.4799], ["N", 0.8333, 1.0, 0.4799], ["N", 0.6667, 0.1667, 0.4799], ["N", 0.8333, 0.5, 0.4799], ["N", 0.0, 0.8333, 0.4799], ["N", 1.0, 0.3333, 0.4799], ["Ga", 0.1667, 0.6667, 0.4376], ["Ga", 0.3333, 1.0, 0.4376], ["Ga", 0.1667, 0.1667, 0.4376], ["Ga", 0.3333, 0.5, 0.4376], ["Ga", 0.5, 0.8333, 0.4376], ["Ga", 0.5, 0.3333, 0.4376], ["Ga", 0.6667, 0.6667, 0.4376], ["Ga", 0.8333, 1.0, 0.4376], ["Ga", 0.6667, 0.1667, 0.4376], ["Ga", 0.8333, 0.5, 0.4376], ["Ga", 0.0, 0.8333, 0.4376], ["Ga", 1.0, 0.3333, 0.4376], ["N", 0.0, 0.5, 0.4238], ["N", 0.1667, 0.8333, 0.4238], ["N", 0.0, 0.0, 0.4238], ["N", 0.1667, 0.3333, 0.4238], ["N", 0.3333, 0.6667, 0.4238], ["N", 0.3333, 0.1667, 0.4238], ["N", 0.5, 0.5, 0.4238], ["N", 0.6667, 0.8333, 0.4238], ["N", 0.5, 0.0, 0.4238], ["N", 0.6667, 0.3333, 0.4238], ["N", 0.8333, 0.6667, 0.4238], ["N", 0.8333, 0.1667, 0.4238], ["Ga", 0.0, 0.5, 0.3815], ["Ga", 0.1667, 0.8333, 0.3815], ["Ga", 0.0, 0.0, 0.3815], ["Ga", 0.1667, 0.3333, 0.3815], ["Ga", 0.3333, 0.6667, 0.3815], ["Ga", 0.3333, 0.1667, 0.3815], ["Ga", 0.5, 0.5, 0.3815], ["Ga", 0.6667, 0.8333, 0.3815], ["Ga", 0.5, 0.0, 0.3815], ["Ga", 0.6667, 0.3333, 0.3815], ["Ga", 0.8333, 0.6667, 0.3815], ["Ga", 0.8333, 0.1667, 0.3815], ["N", 0.1667, 0.6667, 0.3677], ["N", 0.3333, 1.0, 0.3677], ["N", 0.1667, 0.1667, 0.3677], ["N", 0.3333, 0.5, 0.3677], ["N", 0.5, 0.8333, 0.3677], ["N", 0.5, 0.3333, 0.3677], ["N", 0.6667, 0.6667, 0.3677], ["N", 0.8333, 1.0, 0.3677], ["N", 0.6667, 0.1667, 0.3677], ["N", 0.8333, 0.5, 0.3677], ["N", 0.0, 0.8333, 0.3677], ["N", 1.0, 0.3333, 0.3677], ["H", 0.3333, 1.0, 0.3457], ["H", 0.1667, 0.1667, 0.3457], ["H", 0.3333, 0.5, 0.3457], ["H", 0.5, 0.8333, 0.3457], ["H", 0.6667, 0.6667, 0.3457], ["H", 0.6667, 0.1667, 0.3457], ["H", 0.8333, 0.5, 0.3457], ["H", 0.0, 0.8333, 0.3457], ["H", 1.0, 0.3333, 0.3457], ["Ga", 0.0022, 0.499, 0.9987], ["Ga", 0.169, 0.8328, 0.0011], ["Ga", 0.0012, 0.9955, 0.9997], ["Ga", 0.1614, 0.3252, 0.001], ["Ga", 0.3323, 0.6657, 0.0002], ["Ga", 0.3329, 0.1646, 0.0005], ["Ga", 0.4962, 0.4983, 1.0], ["Ga", 0.6651, 0.8314, 0.997], ["Ga", 0.5065, 0.0057, 0.9985], ["Ga", 0.6727, 0.3326, 0.9996], ["Ga", 0.8314, 0.6649, 0.0013], ["Ga", 0.8342, 0.1619, 0.0004], ["N", 0.1669, 0.6651, 0.0141], ["N", 0.3373, 0.9995, 0.0136], ["N", 0.1658, 0.1624, 0.0145], ["N", 0.3287, 0.4959, 0.0137], ["N", 0.5012, 0.8345, 0.0127], ["N", 0.5035, 0.3333, 0.013], ["N", 0.664, 0.6654, 0.013], ["N", 0.8329, 0.9943, 0.0132], ["N", 0.6713, 0.1675, 0.0141], ["N", 0.8355, 0.4998, 0.0136], ["N", 0.0, 0.8308, 0.0143], ["N", 0.9983, 0.3317, 0.0137], ["Ga", 0.1666, 0.6662, 0.056], ["Ga", 0.3344, 0.9999, 0.0558], ["Ga", 0.1664, 0.1659, 0.0563], ["Ga", 0.3326, 0.4996, 0.0559], ["Ga", 0.5007, 0.834, 0.0552], ["Ga", 0.5009, 0.3336, 0.0556], ["Ga", 0.6662, 0.6672, 0.0556], ["Ga", 0.8329, 0.9986, 0.0555], ["Ga", 0.6671, 0.1667, 0.056], ["Ga", 0.8338, 0.4997, 0.0558], ["Ga", 0.0001, 0.8334, 0.0562], ["Ga", 0.9996, 0.3335, 0.0559], ["N", 0.0, 0.5, 0.0699], ["N", 0.1667, 0.8333, 0.0699], ["N", 0.0, 0.0, 0.0699], ["N", 0.1667, 0.3333, 0.0699], ["N", 0.3333, 0.6667, 0.0699], ["N", 0.3333, 0.1667, 0.0699], ["N", 0.5, 0.5, 0.0699], ["N", 0.6667, 0.8333, 0.0699], ["N", 0.5, 0.0, 0.0699], ["N", 0.6667, 0.3333, 0.0699], ["N", 0.8333, 0.6667, 0.0699], ["N", 0.8333, 0.1667, 0.0699], ["Ga", 0.0, 0.5, 0.1122], ["Ga", 0.1667, 0.8333, 0.1122], ["Ga", 0.0, 0.0, 0.1122], ["Ga", 0.1667, 0.3333, 0.1122], ["Ga", 0.3333, 0.6667, 0.1122], ["Ga", 0.3333, 0.1667, 0.1122], ["Ga", 0.5, 0.5, 0.1122], ["Ga", 0.6667, 0.8333, 0.1122], ["Ga", 0.5, 0.0, 0.1122], ["Ga", 0.6667, 0.3333, 0.1122], ["Ga", 0.8333, 0.6667, 0.1122], ["Ga", 0.8333, 0.1667, 0.1122], ["N", 0.1667, 0.6667, 0.126], ["N", 0.3333, 1.0, 0.126], ["N", 0.1667, 0.1667, 0.126], ["N", 0.3333, 0.5, 0.126], ["N", 0.5, 0.8333, 0.126], ["N", 0.5, 0.3333, 0.126], ["N", 0.6667, 0.6667, 0.126], ["N", 0.8333, 1.0, 0.126], ["N", 0.6667, 0.1667, 0.126], ["N", 0.8333, 0.5, 0.126], ["N", 0.0, 0.8333, 0.126], ["N", 1.0, 0.3333, 0.126], ["Ga", 0.1667, 0.6667, 0.1682], ["Ga", 0.3333, 1.0, 0.1682], ["Ga", 0.1667, 0.1667, 0.1682], ["Ga", 0.3333, 0.5, 0.1682], ["Ga", 0.5, 0.8333, 0.1682], ["Ga", 0.5, 0.3333, 0.1682], ["Ga", 0.6667, 0.6667, 0.1682], ["Ga", 0.8333, 1.0, 0.1682], ["Ga", 0.6667, 0.1667, 0.1682], ["Ga", 0.8333, 0.5, 0.1682], ["Ga", 0.0, 0.8333, 0.1682], ["Ga", 1.0, 0.3333, 0.1682], ["N", 0.0, 0.5, 0.1821], ["N", 0.1667, 0.8333, 0.1821], ["N", 0.0, 0.0, 0.1821], ["N", 0.1667, 0.3333, 0.1821], ["N", 0.3333, 0.6667, 0.1821], ["N", 0.3333, 0.1667, 0.1821], ["N", 0.5, 0.5, 0.1821], ["N", 0.6667, 0.8333, 0.1821], ["N", 0.5, 0.0, 0.1821], ["N", 0.6667, 0.3333, 0.1821], ["N", 0.8333, 0.6667, 0.1821], ["N", 0.8333, 0.1667, 0.1821], ["Ga", 0.0, 0.5, 0.2243], ["Ga", 0.1667, 0.8333, 0.2243], ["Ga", 0.0, 0.0, 0.2243], ["Ga", 0.1667, 0.3333, 0.2243], ["Ga", 0.3333, 0.6667, 0.2243], ["Ga", 0.3333, 0.1667, 0.2243], ["Ga", 0.5, 0.5, 0.2243], ["Ga", 0.6667, 0.8333, 0.2243], ["Ga", 0.5, 0.0, 0.2243], ["Ga", 0.6667, 0.3333, 0.2243], ["Ga", 0.8333, 0.6667, 0.2243], ["Ga", 0.8333, 0.1667, 0.2243], ["N", 0.1667, 0.6667, 0.2381], ["N", 0.3333, 1.0, 0.2381], ["N", 0.1667, 0.1667, 0.2381], ["N", 0.3333, 0.5, 0.2381], ["N", 0.5, 0.8333, 0.2381], ["N", 0.5, 0.3333, 0.2381], ["N", 0.6667, 0.6667, 0.2381], ["N", 0.8333, 1.0, 0.2381], ["N", 0.6667, 0.1667, 0.2381], ["N", 0.8333, 0.5, 0.2381], ["N", 0.0, 0.8333, 0.2381], ["N", 1.0, 0.3333, 0.2381], ["H", 0.3333, 1.0, 0.2602], ["H", 0.1667, 0.1667, 0.2602], ["H", 0.3333, 0.5, 0.2602], ["H", 0.5, 0.8333, 0.2602], ["H", 0.6667, 0.6667, 0.2602], ["H", 0.6667, 0.1667, 0.2602], ["H", 0.8333, 0.5, 0.2602], ["H", 0.0, 0.8333, 0.2602], ["H", 1.0, 0.3333, 0.2602], ["Hf", 0.2202, 0.7068, 0.8299], ["O", 0.6428, 0.5121, 0.9119], ["O", 0.6791, 0.3246, 0.9592], ["O", 0.659, 0.8226, 0.6469], ["Dy", 0.8599, 0.9934, 0.8031], ["Dy", 0.6566, 0.9739, 0.7309], ["O", 0.5486, 0.4141, 0.849], ["O", 0.5426, 0.0288, 0.9591], ["Hf", 0.0637, 0.1786, 0.7372], ["O", 0.5008, 0.4888, 0.6485], ["O", 0.6014, 0.0264, 0.8977], ["O", 0.0965, 0.5459, 0.8031], ["O", 0.8458, 0.4135, 0.6882], ["O", 0.1374, 0.8491, 0.7086], ["Dy", 0.8197, 0.2735, 0.8358], ["O", 0.2125, 0.3529, 0.7586], ["O", 0.3264, 0.1707, 0.7024], ["O", 0.5024, 0.5748, 0.7799], ["O", 0.2148, 0.2575, 0.839], ["Dy", 0.0185, 0.1562, 0.868], ["O", 0.431, 0.1876, 0.8993], ["O", 0.3462, 0.6687, 0.6467], ["O", 0.0965, 0.7503, 0.7622], ["O", 0.311, 0.8979, 0.9101], ["O", 0.6749, 0.939, 0.7757], ["O", 0.9384, 0.2343, 0.7973], ["O", 0.8188, 0.6685, 0.7765], ["Dy", 0.5039, 0.8494, 0.6694], ["O", 0.5815, 0.2476, 0.6972], ["Dy", 0.7363, 0.4511, 0.7215], ["Hf", 0.4281, 0.9998, 0.8791], ["O", 0.6518, 0.8205, 0.957], ["O", 0.4288, 0.9328, 0.7179], ["O", 0.1475, 0.1574, 0.9048], ["Hf", 0.7255, 0.5007, 0.8761], ["O", 0.7736, 0.3406, 0.876], ["O", 0.9068, 0.4748, 0.7516], ["Dy", 0.7274, 0.1959, 0.9304], ["O", 0.0021, 0.0218, 0.7055], ["O", 0.343, 0.0776, 0.8474], ["O", 0.5428, 0.0383, 0.6471], ["O", 0.4688, 0.4824, 0.9604], ["O", 0.7501, 0.0784, 0.6893], ["Hf", 0.9583, 0.1401, 0.6704], ["Dy", 0.1758, 0.4844, 0.6684], ["Dy", 0.9938, 0.6508, 0.674], ["O", 0.8435, 0.1476, 0.9604], ["O", 0.0337, 0.5185, 0.6441], ["Dy", 0.1625, 0.004, 0.6738], ["O", 0.2178, 0.5614, 0.9019], ["O", 0.5763, 0.7659, 0.707], ["O", 0.9599, 0.279, 0.9088], ["O", 0.8363, 0.6686, 0.9607], ["O", 0.9099, 0.5589, 0.9036], ["O", 0.5355, 0.7284, 0.8996], ["Dy", 0.9874, 0.7911, 0.8624], ["O", 0.7689, 0.712, 0.8752], ["Hf", 0.471, 0.3152, 0.6709], ["Hf", 0.8307, 0.285, 0.766], ["Dy", 0.1677, 0.3868, 0.8067], ["O", 0.1262, 0.2945, 0.6446], ["Hf", 0.3716, 0.6094, 0.8747], ["O", 0.3628, 0.4321, 0.8894], ["O", 0.1512, 0.8347, 0.6472], ["O", 0.6309, 0.3236, 0.6443], ["O", 0.7976, 0.0738, 0.8437], ["O", 0.3419, 0.095, 0.7636], ["O", 0.09, 0.7864, 0.8182], ["O", 0.1578, 0.8306, 0.9612], ["O", 0.8398, 0.5893, 0.8348], ["Dy", 0.7035, 0.882, 0.8688], ["Dy", 0.4122, 0.537, 0.7391], ["O", 0.8529, 0.2048, 0.6425], ["Hf", 0.4398, 0.1146, 0.7283], ["Dy", 0.9714, 0.8296, 0.7394], ["Dy", 0.673, 0.668, 0.6759], ["O", 0.8323, 0.6619, 0.6473], ["O", 0.7833, 0.3747, 0.7994], ["Dy", 0.6564, 0.5909, 0.812], ["O", 0.3619, 0.6971, 0.7533], ["O", 0.3285, 0.587, 0.8308], ["Dy", 0.2553, 0.9924, 0.8034], ["O", 0.0851, 0.2897, 0.6991], ["O", 0.0317, 0.3643, 0.8523], ["Hf", 0.9896, 0.1349, 0.9356], ["O", 0.9692, 0.965, 0.8428], ["O", 0.3585, 0.8688, 0.8043], ["O", 0.1, 0.6507, 0.8642], ["O", 0.3982, 0.8132, 0.8603], ["Hf", 0.0125, 0.4645, 0.888], ["O", 0.6633, 0.7831, 0.8237], ["O", 0.5385, 0.4693, 0.706], ["Hf", 0.2357, 0.7572, 0.7328], ["Dy", 0.4776, 0.8429, 0.9353], ["Hf", 0.9441, 0.5991, 0.7926], ["Dy", 0.7555, 0.7507, 0.9256], ["Hf", 0.7171, 0.2278, 0.6682], ["O", 0.6416, 0.1894, 0.7469], ["Dy", 0.2917, 0.4731, 0.9378], ["O", 0.0063, 0.8249, 0.9116], ["O", 0.1703, 0.619, 0.7027], ["O", 0.0105, 0.9971, 0.9594], ["Hf", 0.365, 0.2726, 0.8665], ["O", 0.3335, 0.6605, 0.9602], ["O", 0.3328, 0.1629, 0.9612], ["Dy", 0.2034, 0.0066, 0.9301], ["O", 0.9945, 0.0091, 0.6467], ["O", 0.8375, 0.667, 0.7071], ["O", 0.0067, 0.5159, 0.9591], ["O", 0.3253, 0.1709, 0.6451], ["Dy", 0.4907, 0.7687, 0.7943], ["O", 0.8533, 0.9858, 0.9046], ["O", 0.8796, 0.1589, 0.742], ["Dy", 0.5114, 0.3343, 0.9391], ["O", 0.0152, 0.0173, 0.7673], ["O", 0.1388, 0.3006, 0.9608], ["Hf", 0.995, 0.6718, 0.9409]]}, "definitions": "The barrier for holes is the channel's valence edge less the insulator's, and that for electrons is the insulator's conduction edge less the channel's. By our own rule, the glass's valence edge passes over one filled level for every 20 anions, which in oxides usually puts it 0.2 to 0.7 eV under the highest, and with nitrogen can put it further. Its conduction edge passes over up to as many empty levels that are spread over fewer than ten atoms.", "run_times": ["r²SCAN and HSE06 on the channel's crystal in our DFT code (4 atoms): 11 s on 16 vCPUs (Intel Xeon).", "melt, quench and vibrations of the glass with PET-MAD, 6 runs (100 atoms): 856 to 1,541 s each on 4 vCPUs (AMD EPYC, Intel Xeon).", "r²SCAN relaxation of the glass in our DFT code, 6 runs (100 atoms): 119 to 404 s each on 16 vCPUs (AMD EPYC, Intel Xeon).", "levels of the glass in our DFT code, once with HSE06 and twice with dielectric-dependent PBE0, 6 runs (100 atoms): 365 to 754 s each on 16 vCPUs (AMD EPYC).", "melt and quench of the insulator on the channel with PET-MAD, 10 runs (285 atoms): 618 to 1,987 s each on 16 vCPUs (AMD EPYC, Intel Xeon).", "r²SCAN relaxation of the stack in our DFT code, 10 runs (375 atoms): 428 to 2,221 s each on 16 vCPUs (Intel Xeon)."]}